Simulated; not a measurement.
{"formula": "CaSbAsO6", "space_group": "P-31c", "property": "large polarons", "method": {"name": "r²SCAN, by Fröhlich's model and Feynman's solution of it, from the band masses, the Born charges and the vibrations at Γ", "program": "dft", "known_error": "In our tests on six simple semiconductors and halides, the electrons' coupling lay within 20% of the value that follows from measurements in five (listed by Devreese, arXiv:cond-mat/0004497) and was half of it in CuCl (whose measured phonon we took from memory), and holes, edges of d or f bands and compounds of Pb, Bi or Po weren't tested."}, "notes": ["Spin–orbit coupling is left out. Where an edge is made of the levels of Sb or As, other than s levels, it can change that carrier's mass severalfold, and the other values change with the mass.", "Masses are in electron masses, at the polar phonons' energy from each band edge, and α is the Fröhlich coupling. The model leaves out short-range forces, which can trap a carrier whatever its α.", "Here k is in the reciprocal vectors of the cell that is given.", "The remaining notes are on the crystal's structure and ground state.", "The gap in r²SCAN is typically 20 to 30% too narrow, by our tests."], "caution": "Some of these results are doubtful; see the notes after them.", "structure": {"cell": {"a": 5.058, "c": 10.092}, "sites": [["Ca", "2b", 0, 0, 0], ["Sb", "2c", "1/3", "2/3", 0.25], ["As", "2d", "2/3", "1/3", 0.25], ["O", "12i", 0.021, 0.3829, 0.6453]], "relaxed_in": "r²SCAN", "starting_structure": "a calculated one from the Alexandria database"}, "values": {"electron_frohlich_coupling": 1.82, "electron_polaron_binding_meV": 130, "electron_polaron_mass_m_e": 0.62, "hole_frohlich_coupling": 5.83, "hole_polaron_binding_meV": null, "hole_polaron_mass_m_e": null, "mean_longitudinal_polar_phonon_meV": 70}, "ground_state": {"method": "r²SCAN", "program": "dft", "energy_above_hull_meV_per_atom": 15, "magnetic_order": "none"}, "notes_on_the_results": {"notes": ["ε∞ is 3.37 and ε₀ is 9.50, and 1/ε∞ − 1/ε₀, as a mean over directions, is 0.191. The longitudinal polar modes that screen most lie between 31 and 91 meV.", "Electrons, at Γ: the conductivity mass is 0.44, and α uses ⟨√m⟩² = 0.44. Summed over the polar modes, α is 1.82, and with a mean phonon of 70 meV the length √(ħ/2mω) is 11.1 Å. The polaron is bound by 130 meV, and its mass is 0.62.", "Holes, at a point near k = (0.34, 0.31, 0.48): the conductivity mass is 4.2, and α uses ⟨√m⟩² = 4.7. Summed over the polar modes, α is 5.83, and with a mean phonon of 71 meV the length √(ħ/2mω) is 3.4 Å. The polaron is bound by 459 meV, and its mass is 57. With the band's anisotropy, the coupling is taken to add to the polaron's mass as α = 6.94 would in a round band. By direction and band, the masses run from about 2.2 to 7.9 or more, so one mass stands for them only roughly. The polaron's binding and mass count as no value, since so strongly coupled a carrier may well trap itself and hop, which a large polaron's model doesn't describe."]}, "run_times": {"this_property": ["r²SCAN DFPT Γ-point phonons, permittivity and Born charges with their ground state (18 atoms, 48 k-points, further k-points of its own for the field's response): 34 s on 16 vCPUs (Intel Xeon).", "r²SCAN single point with band energies, 2 runs (18 atoms, 48 k-points): 12 s (bands at 56 k-points) and 22 s (bands at 197 k-points) on 16 vCPUs (Intel Xeon).", "Together these used 18 vCPU-minutes."]}}